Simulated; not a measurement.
{"formula": "BaAuGa2Ge", "space_group": "I-4m2", "property": "Mössbauer parameters", "of": {"nucleus": "197Au"}, "method": {"name": "r²SCAN", "program": "dft", "known_error": "Those of linear gold(I) were 11 to 38% too small, and those of square-planar gold(III) up to 1.9 mm/s off, most of all where the measured one is near zero."}, "notes": ["Spin–orbit coupling is left out, which can move the gradients at and beside Au. In our tests it moved some heavy elements' by next to nothing, and Bi's in Bi₂Se₃ by over half.", "The line was fitted to shifts from −1.47 to +2.45 mm/s, so one outside that range may be further off."], "structure": {"cell": {"a": 4.625, "c": 10.671}, "sites": [["Ba", "2a", 0, 0, 0], ["Au", "2c", 0, 0.5, 0.25], ["Ga", "4e", 0, 0, 0.3758], ["Ge", "2d", 0, 0.5, 0.75]], "relaxed_in": "r²SCAN", "starting_structure": "a calculated one from the Alexandria database"}, "values": {"sites": {"Au": {"isomer_shift_mm_per_s": null, "quadrupole_splitting_mm_per_s": -1.42, "Vzz_1e21_V_per_m2": -13.4, "asymmetry": 0, "Vzz_axis": "along c"}}}, "ground_state": {"method": "r²SCAN", "program": "dft", "energy_above_hull_meV_per_atom": 75, "magnetic_order": "none"}, "notes_on_the_results": {"notes": ["The parameters are for atoms at rest. Velocities are for the γ ray of 77.3 keV. The splitting has the sign of eQVzz, for the ground level's tabulated quadrupole moment Q of +547 mb (Stone, IAEA, INDC(NDS)-0833, 2021).", "At Au the isomer shift comes out as +3.73 mm/s.", "By Löwdin's projections in the DFT code, Au's d orbitals hold 9.61 electrons, and dxy + dx²−y² − (dxz + dyz)/2 − dz² is 0.00, with z along the axis of Vzz. These counts move charge from anions to cations, so they compare only between sites with like neighbours, and to about 0.03 electron. A positive imbalance makes Vzz more positive, but uneven p orbitals, which aren't counted, often outweigh it.", "The isomer shift is against a source in Pt, from the density at the nucleus by a straight line that is fitted to the measured shifts of 12 sites. It misses those by nearly a fifth of their range, so the shift isn't given as a value.", "The remaining notes are on the crystal's structure and ground state.", "The crystal lies 75 meV per atom above another structure of this formula, one built by analogy with a form of BaAuIn₂Ge, in space group I4mm."]}, "run_times": {"this_property": ["r²SCAN single point with electric field gradients (5 atoms, 3,888 k-points): 60 s on 4 vCPUs (Intel Xeon).", "r²SCAN single point with electric field gradients on a coarser k-mesh as a check (5 atoms, 1,600 k-points): 32 s on 4 vCPUs (Intel Xeon).", "r²SCAN single point (5 atoms, 864 k-points): 35 s on 4 vCPUs (Intel Xeon).", "Together these used 8.5 vCPU-minutes."]}}